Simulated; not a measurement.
{"formula": "SnS2O6F2", "space_group": "P2_1/c", "property": "spin–orbit splittings at the band edges", "method": {"name": "r²SCAN with spin–orbit coupling", "program": "dft", "known_error": "In our tests on 11 semiconductors with no atom heavier than tellurium, r²SCAN's split-off energies were typically 5% under the measured ones (in Carrier and Wei, arXiv:cond-mat/0403409), while its gaps are usually too narrow, and its spin splittings have had only one test against measurement (Sakano et al., arXiv:1205.3005)."}, "notes": ["The bands, and so the gap, were made self-consistent with spin–orbit coupling, with no atom moved.", "The crystal has an inversion, which with time reversal keeps every level twofold, so no band's spins are split.", "Coordinates of k are in the reciprocal axes of the conventional cell.", "The remaining notes are on the crystal's structure and ground state.", "The gap in r²SCAN+rVV10 is typically 20 to 30% too narrow, by our tests."], "structure": {"cell": {"a": 5.161, "b": 9.409, "c": 13.729, "beta": 111.14}, "sites": [["Sn", "4e", 0.011, 0.1982, 0.1669], ["S", "4e", 0.1571, 0.1855, 0.9302], ["S", "4e", 0.4556, 0.0066, 0.6885], ["O", "4e", -0.026, 0.0654, 0.9005], ["O", "4e", 0.1113, 0.2052, 0.3512], ["O", "4e", 0.2022, 0.2435, 0.033], ["O", "4e", 0.2454, 0.0886, 0.7116], ["O", "4e", 0.3236, 0.584, 0.8259], ["O", "4e", 0.461, 0.1168, 0.2421], ["F", "4e", 0.2925, 0.5617, 0.0795], ["F", "4e", 0.4531, 0.1251, 0.9425]], "relaxed_in": "r²SCAN+rVV10", "starting_structure": "a measured one from the Crystallography Open Database"}, "values": {"r²SCAN_gap_without_the_coupling_eV": 4.81, "r²SCAN_gap_with_the_coupling_eV": 4.76, "valence_top_at": "zone-boundary point k = (0.5, 0, 0)", "conduction_bottom_at": "near k = (0, 0.5, 0.08)", "valence_spin_splitting_meV": 0, "valence_spin_splitting_coefficient_α_eV_Å": 0, "conduction_spin_splitting_meV": 0, "conduction_spin_splitting_coefficient_α_eV_Å": 0}, "ground_state": {"method": "r²SCAN+rVV10", "program": "dft", "energy_above_hull_meV_per_atom": 47, "magnetic_order": "none"}, "notes_on_the_results": {"notes": ["Without the coupling, the valence edge at the zone-boundary point k = (0.5, 0, 0) has three levels within 214 meV. With it, the second pair of levels there lies 205 meV lower than the first, and the third 214 meV lower. The closest fit to one threefold level has a split-off energy of under 1 meV. That doesn't count as a value, since unrelated levels can fit so small an energy by chance.", "Without the coupling, the conduction edge isn't a threefold level that lies clear of the other bands, so it gets no split-off energy.", "The remaining notes are on the crystal's structure and ground state.", "Its volume ends 5% smaller than in the measured structure from which it began. The calculation leaves out thermal and zero-point expansion."]}, "run_times": {"this_property": ["r²SCAN single point (44 atoms, 16 k-points): 21 s on 4 vCPUs (Intel Xeon 6975P-C).", "r²SCAN single point (44 atoms, 60 k-points): 20 s on 16 vCPUs (AMD EPYC).", "r²SCAN single point with band energies, 2 runs (44 atoms, 16 k-points): 16 s (bands at 20 k-points) and 25 s (bands at 55 k-points) on 16 vCPUs (AMD EPYC).", "r²SCAN+SOC single point with band energies (44 atoms, 16 k-points, with a search for the band edges over many further k-points): 36 s on 16 vCPUs (AMD EPYC).", "Together these used 27 vCPU-minutes."]}}